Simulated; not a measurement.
{"formula": "NbAs", "space_group": "Cmcm", "property": "optical response and colour of a metal", "method": {"name": "r²SCAN", "program": "dft", "known_error": "In our tests on 21 metals, its reflectance near 633 nm missed the measured one by 4 percentage points in the median, but by 19 to 28 in copper, TiN and AuAl₂, and in an earlier test by 38 in VN."}, "notes": ["The spectrum is that of independent particles, without local fields or spin–orbit coupling. The free electrons' damping isn't calculated, but taken as 0.1 eV. The transitions between bands are smeared by 0.1 eV, and their lifetimes, which would smooth peaks and dips, are left out.", "A reflectance is a flat surface's at normal incidence, and the colour is that of its mirror reflection in daylight. They and ε are means over polarisations. The film is free-standing and has that mean ε, and the sunlight is AM1.5G. The sphere is far smaller than the wavelength, and a value for a range is a mean over photon energy.", "The lowest plasmon is taken as the first energy at which ε₁ rises through zero with an ε₂ under 2, or under 5 if that zero is sharp. The strongest peak of energy loss can lie far higher. Over 8 eV ε₁ often grazes zero, so the plasmon can be many eV wide, and another zero could have counted. Its energy hasn't been tested against measurement."], "values": {"unscreened_plasma_energy_of_free_electrons_eV": 3.31, "least_unscreened_plasma_energy_over_polarisations_eV": 3.13, "polarisation_of_plasmon_and_onset": "none, as they are those of the mean ε", "lowest_plasmon_eV": 20.99, "interband_onset_eV": null, "reflectance_percent": {"450 nm": 47, "550 nm": 51, "633 nm": 52, "650 nm": 53}, "permittivity_at_633_nm": {"ε1": 5.4, "ε2": 22}, "interband_ε2": {"0.5 eV": 73, "0.75 eV": 40, "1 eV": 32, "1.25 eV": 30, "1.5 eV": 24, "2 eV": 21, "3 eV": 16, "5 eV": 14}, "colour_CIELAB": {"L*": 77, "a*": 0, "b*": 4, "C*": 4}, "sunlight_absorbed_by_an_opaque_piece_percent": 46, "daylight_through_a_10_nm_film_percent": 22, "width_of_hyperbolic_range_eV": 0.0, "absorption_of_a_small_sphere_in_water_um2_per_um3": {"400 to 700 nm": 12, "700 to 1350 nm": 4.8}, "mean_interband_ε2_from_800_to_2500_nm": 37}, "structure": {"cell": {"a": 3.491, "b": 9.335, "c": 12.671}, "sites": [["Nb", "4c", 0, 0.1223, 0.25], ["Nb", "8f", 0, 0.4273, 0.1101], ["As", "4c", 0, 0.8301, 0.25], ["As", "8f", 0, 0.1408, 0.0465]], "relaxed_in": "r²SCAN", "starting_structure": "a calculated one from the Alexandria database"}, "ground_state": {"method": "r²SCAN", "program": "dft", "energy_above_hull_meV_per_atom": 86, "magnetic_order": "none"}, "notes_on_the_results": {"notes": ["The free electrons' plasma energy is 3.31 eV (3.1 along a, 3.4 along b and 3.4 along c). The mean ε₁ first rises through zero at 0.87 eV, but with an ε₂ of 36 that is too damped to count as a plasmon. The lowest zero that is sharp, or has little loss, is the plasmon at 20.99 eV.", "Up to 8 eV, the mean ε₂ of the transitions between bands has a local peak of 18 at 4.4 eV. It is already over 1 at 0.3 eV, the lowest energy that is looked at, so no onset is given. A clear window, in which it stays under 1 just above the plasmon, is looked for only where the plasmon lies under 5 eV.", "At 633 nm, by axis, ε is 10 + 21i along a, 6.3 + 25i along b and −0.24 + 20i along c. Depending on the polarisation, it reflects 50% along a, 54% along b and 54% along c, a contrast of 4 points.", "The absorption of a small sphere of it in water has no strong, clear peak between 0.5 and 5 eV, but rises to 38 μm² per μm³ by 5 eV. The sphere's plasmon needs ε₁ near −3.5 and a small ε₂.", "From 1.26 eV to 1.97 eV, ε₁ is negative for one polarisation and positive for another, and that is the widest of several such stretches. But to count as hyperbolic it has to be larger in size than ε₂ in both, and no such range is 0.05 eV wide. Within that stretch it comes nearest at 1.40 eV, where ε is 7.1 + 22i along a, 7.9 + 27i along b and −3.9 + 32i along c.", "The remaining notes are on the crystal's structure and ground state.", "The crystal lies 86 meV per atom above another structure of this formula, a measured one (COD 1537320) in space group I4_1md."]}, "run_times": {"this_property": ["r²SCAN single point with independent-particle optics (12 atoms, 324 k-points, 92 empty bands): 51 min on 4 vCPUs (AMD EPYC)."]}}